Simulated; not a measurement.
{"formula": "Cu2UO2(PO4)2", "space_group": "C2/m", "property": "altermagnetism and spin splitting", "method": {"name": "r²SCAN+U (U = 3 eV on Cu)", "program": "dft", "known_error": "Its classing of a given order agreed with a second analysis for all 137 antiferromagnets in our tests, so it is as sure as the calculated order and structure."}, "notes": ["These values belong to the calculated collinear order, which may well not be the real one, and another order would have others.", "In the calculated order, spins are opposed in half of the Cu–Cu pairs at 2.88 Å. The real crystal's pattern can be another.", "The values leave out spin–orbit coupling.", "The remaining notes are on the crystal's structure and ground state.", "In our tests on ten oxides and oxychlorides of divalent Cu, the gap in r²SCAN with a U missed measured ones by 0.4 eV on average, and was from 1.0 too narrow to 0.4 too wide.", "With spin–orbit coupling a gap in r²SCAN+U is usually too narrow, so it needn't be nearer the real one than the gap without.", "r²SCAN+U can choose the wrong magnetic order, or give one to a crystal that really has none."], "values": {"is_altermagnet": false, "largest_spin_moment_within_a_sphere_μB": 0.75, "best_other_order_less_best_altermagnet_meV_per_magnetic_atom": -6.0}, "structure": {"cell": {"a": 14.134, "b": 5.755, "c": 5.052, "beta": 108.09}, "sites": [["Cu", "4e", 0.25, 0.25, 0], ["U", "2c", 0, 0, 0.5], ["P", "4i", 0.3515, 0, 0.5856], ["O", "4i", 0.0958, 0, 0.8352], ["O", "4i", 0.2804, 0, 0.2792], ["O", "4i", 0.2862, 0, 0.783], ["O", "8j", 0.0859, 0.281, 0.3627]], "relaxed_in": "r²SCAN+U (U = 3 eV on Cu)", "starting_structure": "a calculated one from the Materials Project"}, "ground_state": {"method": "r²SCAN+U", "program": "dft", "energy_above_hull_meV_per_atom": 0, "magnetic_order": "antiferromagnetic"}, "notes_on_the_results": {"notes": ["It isn't an altermagnet, since a translation takes one spin's atoms to the other's, which makes the two spins' bands the same at every k-point. Of the orders that were searched, the best altermagnet lies 6 meV per Cu higher. That compares the best order of each sort on the structure and k-points of the search's rougher runs, and so leaves out what each gains by relaxing."]}}